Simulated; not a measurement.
{"material": "amorphous Sr₀.₉Zn₀.₁O₀.₈₆N₀.₁ on monolayer WS₂", "family": "amorphous insulators on monolayer channels", "design": {"channel": "WS2", "host": "Sr", "guest": "Zn", "share": 0.1, "nitrogen": 0.1}, "what": "one periodic stack of amorphous Sr₀.₉Zn₀.₁O₀.₈₆N₀.₁ and monolayer WS₂, with two interfaces", "formula": "Sr53W12Zn6H8N6O54S24", "method": "A stack is periodic, with one perfect trigonal prismatic sheet of 12 formula units between the two faces of a film of the insulator. The film was melted and quenched alone by the learned potential PET-MAD, with every mass set to 25 u, and four hydrogens on each face, which extra anions balance (two H₂O in an oxide). Restraints kept it within 21 Å, the anions apart, and each hydrogen on an anion near its face. That potential, with D3's dispersion, laid the sheet on the film and set the stack's height. Then r²SCAN+rVV10 relaxed its atoms for up to about eight steps at Γ, and r²SCAN at one other k-point lined up the sheet and the film's middle by the potentials at their atoms. The insulator's edges are medians over 6 cells of the glass alone, which PET-MAD quenched and r²SCAN relaxed. They are from PBE0 with 1/ε∞ of exact exchange, in one snapshot of PET-MAD's zero-point and 300 K vibrations. The sheet is cut from the 2H crystal, as r²SCAN+rVV10 relaxes that. Its edges are the free sheet's in HSE06, each moved as spin–orbit coupling moves r²SCAN's. The code is our DFT code, but for the crystal, the spin–orbit shifts and the glass's ε∞, which are VASP's.", "check_against_measurements": {"summary": "This method failed its check, against 20 barriers for holes by photoemission on MoS₂ and WS₂ of one or more layers. A change of insulator was 1.31 eV off (root mean square), where 0.5 was allowed and predicting no change gives 1.28. The values were 1.0 eV off, and the worst, one each of TiO₂ and ZnO, 2.5 eV. Three changes of channel on silica were 0.95 eV off, against 0.57. Six conduction edges by internal photoemission were from 0.4 eV too low to 1.4 eV too high. These figures are from before hydrogen was tethered to the anions in the melt. The channel's gap, which the barrier for electrons subtracts, is unchecked, as are the density, the permittivity and the bonds.", "properties": {}}, "caveats": ["The barriers rest on the dipoles of the film's faces, which the potential and the assumed amount of hydrogen set, and the standard errors leave that out. The potential feels no long-range field, and nothing keeps a film unpolarised. So a stack's barriers are for the film's middle, between faces whose own can differ by 2 eV. An insulator that is grown on a sheet may meet it quite differently, and its screening of the sheet's gap isn't included.", "A stack has a gap if r²SCAN gives it over 0.3 eV at its one k-point. The others are averaged in, and the mean is unsound if they are the majority.", "By our own rule, a cell is partly crystallised if its cations' strongest Bragg peak is over half a perfect crystal's. Glassy ones have 0.15 to 0.4 of it, and some lie between.", "The hybrid's gaps of these glasses can miss those of real films by about 2 eV either way. Silica's is 9.9 eV against a measured 8.9 (Afanas'ev and Stesmans, 2000).", "The quick quench leaves defects in some films, such as molecules of water, or silicon with under four anions."], "this_stack": {"electron_barrier_ev": null, "hole_barrier_ev": null, "r2scan_gap_at_one_k_point_ev": 0.078}, "mean_of_all_stacks": {"electron_barrier_ev": null, "hole_barrier_ev": null, "percent_with_a_gap": 6.25}, "partly_crystallised": false, "strongest_bragg_peak_of_the_cations": 0.411, "closest_pair_across_without_hydrogen": {"atoms": "S–Sr", "angstrom": 2.93}, "hydrogens_on_no_anion": 0, "quench_ps": 15.6, "structure_from_learned_potential": {"lattice_angstrom": [[10.97, 0.0, 0.0], [-5.485, 9.5, 0.0], [0.0, 0.0, 27.057]], "sites_fractional": [["W", 0.1432, 0.656, 0.0541], ["S", 0.8096, 0.3225, 0.9965], ["S", 0.8091, 0.3252, 0.1119], ["W", 0.3093, 0.9905, 0.0541], ["S", 0.9769, 0.6572, 0.9958], ["S", 0.9776, 0.6572, 0.1117], ["W", 0.1404, 0.1552, 0.055], ["S", 0.8111, 0.8264, 0.9985], ["S", 0.8117, 0.8244, 0.1138], ["W", 0.3092, 0.4929, 0.0567], ["S", 0.9748, 0.1564, 0.9969], ["S", 0.9763, 0.1582, 0.1126], ["W", 0.4773, 0.8239, 0.0562], ["S", 0.1444, 0.4895, 0.9971], ["S", 0.1407, 0.4908, 0.1137], ["W", 0.476, 0.3222, 0.0559], ["S", 0.1431, 0.9913, 0.9959], ["S", 0.1431, 0.9899, 0.1126], ["W", 0.6434, 0.6573, 0.0563], ["S", 0.3086, 0.3258, 0.9999], ["S", 0.3076, 0.3232, 0.1126], ["W", 0.81, 0.9914, 0.0559], ["S", 0.4759, 0.657, 0.999], ["S", 0.4777, 0.6583, 0.1149], ["W", 0.6421, 0.158, 0.0552], ["S", 0.3121, 0.8232, 0.9966], ["S", 0.3085, 0.8237, 0.1119], ["W", 0.8107, 0.4904, 0.0545], ["S", 0.476, 0.1578, 0.9965], ["S", 0.4742, 0.1548, 0.113], ["W", 0.9778, 0.8244, 0.0547], ["S", 0.6414, 0.4872, 0.9983], ["S", 0.6441, 0.4896, 0.1131], ["W", 0.9766, 0.3242, 0.0548], ["S", 0.6429, 0.9915, 0.9989], ["S", 0.6439, 0.9927, 0.1138], ["Sr", 0.2158, 0.5593, 0.7885], ["Sr", 0.4949, 0.1913, 0.7217], ["O", 0.1219, 0.1831, 0.8647], ["Sr", 0.1117, 0.3494, 0.6798], ["Sr", 0.8581, 0.3791, 0.759], ["O", 0.6727, 0.7781, 0.2636], ["O", 0.4378, 0.1973, 0.3684], ["O", 0.8021, 0.4782, 0.5575], ["O", 0.5617, 0.9109, 0.6396], ["O", 0.6368, 0.858, 0.8986], ["Sr", 0.404, 0.6608, 0.2683], ["Sr", 0.4028, 0.3125, 0.4434], ["O", 0.1471, 0.2689, 0.3558], ["O", 0.567, 0.5612, 0.6317], ["N", 0.4204, 0.1662, 0.825], ["Sr", 0.7855, 0.0884, 0.381], ["O", 0.6835, 0.79, 0.7294], ["O", 0.5078, 0.7331, 0.5335], ["O", 0.3892, 0.822, 0.8146], ["O", 0.1406, 0.53, 0.8715], ["Sr", 0.0, 0.1286, 0.5712], ["Sr", 0.0159, 0.4903, 0.5796], ["O", 0.9335, 0.852, 0.3538], ["Sr", 0.7357, 0.8272, 0.6365], ["Sr", 0.0193, 0.6795, 0.3278], ["Sr", 0.4744, 0.6229, 0.4583], ["O", 0.5558, 0.9506, 0.3391], ["O", 0.9443, 0.7603, 0.6494], ["Zn", 0.1094, 0.2224, 0.4294], ["O", 0.2954, 0.9394, 0.7044], ["O", 0.4241, 0.269, 0.524], ["Sr", 0.1209, 0.6864, 0.6823], ["O", 0.9065, 0.6466, 0.2381], ["Sr", 0.7151, 0.3799, 0.3844], ["O", 0.0395, 0.298, 0.7712], ["Sr", 0.1853, 0.5096, 0.3794], ["O", 0.1852, 0.9582, 0.259], ["Sr", 0.4465, 0.0168, 0.4205], ["Sr", 0.4191, 0.385, 0.3275], ["O", 0.8314, 0.2092, 0.5566], ["Sr", 0.9484, 0.9464, 0.867], ["Sr", 0.9161, 0.9006, 0.4486], ["Sr", 0.8548, 0.7211, 0.7581], ["N", 0.7854, 0.3522, 0.8496], ["Sr", 0.8417, 0.042, 0.7501], ["O", 0.6745, 0.4898, 0.3116], ["O", 0.8107, 0.0499, 0.8411], ["Sr", 0.6606, 0.6536, 0.9116], ["Zn", 0.3639, 0.785, 0.5195], ["Sr", 0.9306, 0.8725, 0.2568], ["Sr", 0.6267, 0.245, 0.5338], ["Sr", 0.6913, 0.6932, 0.3554], ["O", 0.2335, 0.725, 0.5788], ["Sr", 0.6937, 0.0125, 0.257], ["N", 0.3058, 0.2737, 0.7026], ["O", 0.666, 0.8476, 0.4237], ["O", 0.0443, 0.6489, 0.7724], ["Sr", 0.4917, 0.8579, 0.7256], ["O", 0.825, 0.2457, 0.314], ["Zn", 0.4903, 0.7972, 0.3825], ["Sr", 0.3847, 0.9675, 0.6134], ["Sr", 0.5051, 0.5492, 0.7161], ["O", 0.557, 0.2245, 0.6328], ["O", 0.1511, 0.5807, 0.2824], ["O", 0.0095, 0.7907, 0.5099], ["Sr", 0.9732, 0.6, 0.8691], ["O", 0.3714, 0.4237, 0.247], ["Sr", 0.5964, 0.0736, 0.834], ["O", 0.1669, 0.0323, 0.5966], ["Zn", 0.1335, 0.1903, 0.794], ["Sr", 0.6848, 0.9716, 0.5089], ["Sr", 0.7456, 0.492, 0.6437], ["O", 0.6892, 0.194, 0.4431], ["Sr", 0.639, 0.5621, 0.2278], ["O", 0.2261, 0.862, 0.3695], ["Sr", 0.2283, 0.9045, 0.7898], ["O", 0.4468, 0.9903, 0.5187], ["Sr", 0.396, 0.6457, 0.6103], ["O", 0.3044, 0.6059, 0.7026], ["Zn", 0.9923, 0.8372, 0.5791], ["N", 0.3007, 0.2939, 0.7465], ["Sr", 0.2415, 0.0225, 0.5166], ["O", 0.4366, 0.8824, 0.2286], ["Sr", 0.2789, 0.1845, 0.2117], ["O", 0.8592, 0.2326, 0.2132], ["Sr", 0.6043, 0.4254, 0.8218], ["O", 0.9418, 0.4323, 0.6671], ["O", 0.0306, 0.1143, 0.23], ["O", 0.6749, 0.4605, 0.7378], ["Sr", 0.3744, 0.6858, 0.8912], ["O", 0.9212, 0.1183, 0.4576], ["O", 0.6665, 0.123, 0.744], ["Sr", 0.7394, 0.6234, 0.5193], ["O", 0.4313, 0.6093, 0.357], ["Sr", 0.7858, 0.3853, 0.2559], ["Sr", 0.1025, 0.0043, 0.6814], ["Zn", 0.2245, 0.4046, 0.5255], ["Sr", 0.9227, 0.3315, 0.4736], ["N", 0.1954, 0.3869, 0.5914], ["O", 0.9332, 0.0905, 0.6623], ["O", 0.3524, 0.7552, 0.4424], ["O", 0.8216, 0.693, 0.8479], ["O", 0.1693, 0.0797, 0.442], ["Sr", 0.0593, 0.3226, 0.2763], ["Sr", 0.1654, 0.0436, 0.3536], ["O", 0.8379, 0.8787, 0.5531], ["Sr", 0.1455, 0.7383, 0.2149], ["N", 0.2203, 0.4094, 0.4589], ["Sr", 0.9797, 0.2887, 0.8807], ["O", 0.5282, 0.2278, 0.2352], ["O", 0.973, 0.5191, 0.4057], ["Sr", 0.4048, 0.0188, 0.2993], ["O", 0.4593, 0.5089, 0.8685], ["Sr", 0.1205, 0.7321, 0.4444], ["Sr", 0.3393, 0.2736, 0.8961], ["Sr", 0.387, 0.3115, 0.6054], ["O", 0.6369, 0.5287, 0.4358], ["Sr", 0.7459, 0.1608, 0.643], ["O", 0.0324, 0.9796, 0.7772], ["H", 0.9807, 0.1386, 0.206], ["H", 0.447, 0.9006, 0.1936], ["H", 0.5345, 0.1865, 0.2044], ["H", 0.871, 0.2452, 0.1781], ["H", 0.7399, 0.3347, 0.8843], ["H", 0.7384, 0.9709, 0.8615], ["H", 0.3704, 0.0882, 0.8515], ["H", 0.6575, 0.912, 0.9289]]}, "structure_after_r2scan": {"lattice_angstrom": [[10.97, 0.0, 0.0], [-5.485, 9.5, 0.0], [0.0, 0.0, 27.057]], "sites_fractional": [["W", 0.1547, 0.7037, 0.0531], ["S", 0.8231, 0.3723, 0.9934], ["S", 0.8202, 0.3739, 0.1122], ["W", 0.3197, 0.0522, 0.0514], ["S", 0.9904, 0.7087, 0.9949], ["S", 0.9876, 0.7098, 0.1091], ["W", 0.1563, 0.1912, 0.0519], ["S", 0.825, 0.8746, 0.9937], ["S", 0.8265, 0.8736, 0.1116], ["W", 0.3184, 0.5488, 0.0554], ["S", 0.991, 0.2083, 0.9956], ["S", 0.9939, 0.2074, 0.1089], ["W", 0.4898, 0.8709, 0.054], ["S", 0.1554, 0.5422, 0.9948], ["S", 0.1522, 0.5427, 0.1143], ["W", 0.4894, 0.3572, 0.0527], ["S", 0.1566, 0.0394, 0.9872], ["S", 0.1557, 0.0369, 0.1141], ["W", 0.6566, 0.7088, 0.0535], ["S", 0.3226, 0.3775, 0.9987], ["S", 0.3222, 0.3704, 0.1097], ["W", 0.826, 0.0373, 0.0531], ["S", 0.4876, 0.7054, 0.9968], ["S", 0.4923, 0.709, 0.1131], ["W", 0.6472, 0.2135, 0.0532], ["S", 0.3235, 0.8755, 0.9952], ["S", 0.3222, 0.8796, 0.1096], ["W", 0.8209, 0.5344, 0.0525], ["S", 0.4887, 0.2046, 0.9885], ["S", 0.4836, 0.2019, 0.1154], ["W", 0.9984, 0.8851, 0.0515], ["S", 0.6544, 0.5367, 0.9954], ["S", 0.6538, 0.5362, 0.1098], ["W", 0.9919, 0.3802, 0.0537], ["S", 0.6568, 0.045, 0.9982], ["S", 0.6575, 0.0445, 0.1101], ["Sr", 0.2044, 0.5421, 0.787], ["Sr", 0.4949, 0.1717, 0.7233], ["O", 0.143, 0.1722, 0.8635], ["Sr", 0.1083, 0.3275, 0.6816], ["Sr", 0.8547, 0.3622, 0.7612], ["O", 0.6725, 0.772, 0.2645], ["O", 0.4355, 0.1875, 0.3698], ["O", 0.8001, 0.4602, 0.5581], ["O", 0.5601, 0.8896, 0.6405], ["O", 0.5863, 0.8807, 0.8991], ["Sr", 0.3999, 0.6552, 0.269], ["Sr", 0.3997, 0.2981, 0.4453], ["O", 0.1453, 0.2582, 0.3558], ["O", 0.5688, 0.5433, 0.6311], ["N", 0.4206, 0.1501, 0.8226], ["Sr", 0.7793, 0.0764, 0.3818], ["O", 0.6849, 0.7687, 0.7307], ["O", 0.5045, 0.7153, 0.5333], ["O", 0.3782, 0.7913, 0.812], ["O", 0.1175, 0.5099, 0.8697], ["Sr", 0.9971, 0.1095, 0.573], ["Sr", 0.0111, 0.4654, 0.5803], ["O", 0.9316, 0.8427, 0.3541], ["Sr", 0.7362, 0.8076, 0.6383], ["Sr", 0.0155, 0.6706, 0.3273], ["Sr", 0.4712, 0.6104, 0.4574], ["O", 0.5505, 0.9399, 0.3392], ["O", 0.9412, 0.7387, 0.648], ["Zn", 0.1058, 0.2087, 0.4303], ["O", 0.2964, 0.9197, 0.7039], ["O", 0.423, 0.2519, 0.5253], ["Sr", 0.1198, 0.6666, 0.6779], ["O", 0.9061, 0.6444, 0.2383], ["Sr", 0.7103, 0.3698, 0.3856], ["O", 0.0291, 0.2724, 0.7751], ["Sr", 0.1819, 0.4958, 0.3804], ["O", 0.1851, 0.9581, 0.2587], ["Sr", 0.442, 0.0041, 0.4212], ["Sr", 0.4174, 0.3757, 0.3282], ["O", 0.8302, 0.1925, 0.5582], ["Sr", 0.9942, 0.9322, 0.8703], ["Sr", 0.9117, 0.8866, 0.4497], ["Sr", 0.8558, 0.6985, 0.7623], ["N", 0.7695, 0.3169, 0.8526], ["Sr", 0.839, 0.0158, 0.755], ["O", 0.6742, 0.483, 0.3125], ["O", 0.8211, 0.9968, 0.8497], ["Sr", 0.6641, 0.7009, 0.9012], ["Zn", 0.3586, 0.766, 0.5203], ["Sr", 0.9322, 0.872, 0.2565], ["Sr", 0.6243, 0.2268, 0.5359], ["Sr", 0.6892, 0.6871, 0.3548], ["O", 0.2302, 0.7039, 0.5804], ["Sr", 0.6906, 0.0062, 0.257], ["N", 0.3095, 0.2555, 0.7058], ["O", 0.6613, 0.8356, 0.4233], ["O", 0.0428, 0.6304, 0.763], ["Sr", 0.4891, 0.8341, 0.7258], ["O", 0.8197, 0.2321, 0.3134], ["Zn", 0.4843, 0.7858, 0.3825], ["Sr", 0.3849, 0.9487, 0.6142], ["Sr", 0.5033, 0.5267, 0.7167], ["O", 0.5557, 0.2051, 0.6345], ["O", 0.1448, 0.5723, 0.2809], ["O", 0.0065, 0.7752, 0.5099], ["Sr", 0.9353, 0.5472, 0.8922], ["O", 0.3737, 0.4232, 0.2478], ["Sr", 0.5804, 0.0466, 0.8353], ["O", 0.1656, 0.0151, 0.5974], ["Zn", 0.1378, 0.1717, 0.7928], ["Sr", 0.6808, 0.9552, 0.5097], ["Sr", 0.7451, 0.4727, 0.6449], ["O", 0.6846, 0.1812, 0.4438], ["Sr", 0.6388, 0.5562, 0.229], ["O", 0.2237, 0.8514, 0.369], ["Sr", 0.2229, 0.8744, 0.7881], ["O", 0.4443, 0.9726, 0.5202], ["Sr", 0.396, 0.626, 0.6105], ["O", 0.3028, 0.5824, 0.7023], ["Zn", 0.9902, 0.8185, 0.5792], ["N", 0.3012, 0.2832, 0.7494], ["Sr", 0.2392, 0.0053, 0.5175], ["O", 0.4333, 0.8762, 0.2279], ["Sr", 0.2811, 0.1893, 0.2115], ["O", 0.8506, 0.2266, 0.2116], ["Sr", 0.6035, 0.4108, 0.8254], ["O", 0.9367, 0.4067, 0.6676], ["O", 0.0289, 0.1125, 0.227], ["O", 0.6726, 0.4396, 0.741], ["Sr", 0.3499, 0.6662, 0.8919], ["O", 0.9166, 0.105, 0.4578], ["O", 0.6646, 0.0976, 0.7459], ["Sr", 0.7313, 0.6056, 0.5222], ["O", 0.427, 0.598, 0.3565], ["Sr", 0.786, 0.38, 0.2567], ["Sr", 0.0999, 0.9814, 0.6825], ["Zn", 0.2233, 0.3868, 0.527], ["Sr", 0.9175, 0.3167, 0.4745], ["N", 0.1934, 0.3667, 0.5932], ["O", 0.9309, 0.0688, 0.6657], ["O", 0.3455, 0.7413, 0.4427], ["O", 0.83, 0.6735, 0.8534], ["O", 0.1672, 0.0664, 0.4432], ["Sr", 0.0531, 0.3136, 0.2765], ["Sr", 0.1629, 0.0335, 0.3547], ["O", 0.834, 0.862, 0.5536], ["Sr", 0.143, 0.7349, 0.2132], ["N", 0.219, 0.3963, 0.4601], ["Sr", 0.9802, 0.2597, 0.8723], ["O", 0.5273, 0.2275, 0.2378], ["O", 0.9694, 0.5039, 0.4047], ["Sr", 0.4019, 0.0117, 0.2995], ["O", 0.4648, 0.5144, 0.8698], ["Sr", 0.115, 0.7174, 0.4439], ["Sr", 0.3541, 0.2807, 0.9012], ["Sr", 0.3837, 0.2908, 0.6073], ["O", 0.6332, 0.5176, 0.4365], ["Sr", 0.7449, 0.1401, 0.6458], ["O", 0.0387, 0.9579, 0.7789], ["H", 0.9877, 0.1414, 0.2011], ["H", 0.4424, 0.9002, 0.1932], ["H", 0.5303, 0.1866, 0.2064], ["H", 0.8631, 0.2329, 0.1763], ["H", 0.7101, 0.2849, 0.8849], ["H", 0.7349, 0.9555, 0.8704], ["H", 0.3222, 0.1011, 0.8397], ["H", 0.6091, 0.9326, 0.93]]}, "definitions": "The barrier for holes is the channel's valence edge less the insulator's, and that for electrons is the insulator's conduction edge less the channel's. By our own rule, the glass's valence edge passes over one filled level for every 20 anions, which in oxides usually puts it 0.2 to 0.7 eV under the highest, and with nitrogen can put it further. Its conduction edge passes over up to as many empty levels that are spread over fewer than ten atoms.", "notes_on_the_results": {"why_null": "Most of this design's stacks have no gap, so charge can cross their interfaces and pin the line-up. The mean barriers are left null, as are those of each stack with no gap."}, "run_times": ["r²SCAN and HSE06 on the channel in our DFT code, 2 runs (3 to 12 atoms): 22 to 28 s each on 16 vCPUs (AMD EPYC, Intel Xeon).", "melt, quench and vibrations of the glass with PET-MAD, 6 runs (104 atoms): 2,010 to 2,328 s each on 4 vCPUs (AMD EPYC).", "r²SCAN relaxation of the glass in our DFT code, 6 runs (104 atoms): 210 to 1,118 s each on 16 vCPUs (AMD EPYC, Intel Xeon).", "levels of the glass in our DFT code, once with HSE06 and twice with dielectric-dependent PBE0, 6 runs (104 atoms): 412 to 640 s each on 16 vCPUs (AMD EPYC, Intel Xeon).", "melt and quench of the film with PET-MAD, 16 runs (127 atoms): 1,657 to 3,925 s each on 4 vCPUs (AMD EPYC).", "relaxation of the sheet on the film with PET-MAD and D3, 16 runs (163 atoms): 245 to 634 s each on 4 vCPUs (AMD EPYC).", "r²SCAN+rVV10 relaxation of the stack in our DFT code, 16 runs (163 atoms): 104 to 286 s each on 16 vCPUs (AMD EPYC, Intel Xeon)."]}